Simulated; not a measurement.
{"formula": "Ba6Pd2Pt", "space_group": "Pnnm", "property": "Bader charges", "method": {"name": "r²SCAN, with Bader's analysis of the density", "program": "our DFT code", "known_error": "In our tests on over 100 crystals, our DFT code's and VASP's mean charges of an element differed by 0.01 e in the median, and by about 0.3 e at most, in perchlorates, where our DFT code's match a calculation with all the electrons."}, "notes": ["A Bader charge is not an oxidation state: in a salt it's usually smaller, and in an alloy it also counts how the atoms share the space.", "Our own script averages the atoms' charges, and gives any maximum of the density on a bond between two like atoms of a non-metal or metalloid to those atoms.", "Electrons between the atoms, as in an electride, count as an atom's unless the density has a maximum there.", "The values leave out spin–orbit coupling."], "structure": {"cell": {"a": 7.557, "b": 7.941, "c": 13.466}, "sites": [["Ba", "4g", 0.2181, 0.1702, 0], ["Ba", "8h", 0.2399, 0.6676, 0.1649], ["Pd", "4e", 0, 0, 0.1767], ["Pt", "2c", 0, 0.5, 0]], "relaxed_in": "r²SCAN", "starting_structure": "a calculated one from the Alexandria database"}, "values": {"mean_charges_e": {"Ba": 0.88, "Pd": -1.71, "Pt": -1.83}, "mean_basin_volumes_Å3": {"Ba": 44.0, "Pd": 47.1, "Pt": 45.7}}, "ground_state": {"method": "r²SCAN", "program": "our DFT code", "energy_above_hull_meV_per_atom": 5, "magnetic_order": "none"}, "run_times": {"this_property": ["Our DFT code, r²SCAN single point with Bader charges (18 atoms, 120 k-points): 32 s on 16 vCPUs (AMD EPYC)."]}}